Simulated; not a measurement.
{"formula": "Sc2OSe2", "space_group": "C2/m", "property": "Seebeck coefficient against doping and temperature", "of": {"carriers": "electrons"}, "method": {"name": "Boltzmann equation at a constant relaxation time, on r²SCAN's bands with spin–orbit coupling", "program": "The DFT code and BoltzTraP2 26.3.1", "known_error": "In our only tests with gaps over 1 eV in r²SCAN, on three oxides and TiCoSb, whose gaps reach 2.2 eV, it fell short of all 14 measured coefficients, typically by a third."}, "notes": ["BoltzTraP2 interpolated the bands from 224 k-points that symmetry leaves distinct, and misses further points near the edges by about 1 meV.", "Each mass is that of one parabolic band with as many electrons and the same conductivity or Seebeck coefficient.", "The values without an axis are for grains of all orientations side by side. In so low a symmetry the axes are the conductivity's principal ones, which are found anew at each doping and temperature.", "While one sign of carrier conducts, the coefficient depends on how the relaxation time changes with energy, and not on its length. The second set of values has scattering in proportion to the density of states, which in doped crystals missed measurements by more, nearly always falling short, and sometimes had the wrong sign.", "The highest power factor is sought among the dopings of 10¹⁷ to 10²¹ per cm³ that give the coefficient the carriers' own sign, and leave the Fermi level within 0.5 eV of the gap.", "Doping only moves the Fermi level in the static crystal's bands, which is crude at 10²¹ per cm³. Phonon drag and polarons are left out, and whether the crystal can be so doped or so heated isn't calculated.", "The remaining notes are on the crystal's structure and ground state.", "The gap in r²SCAN is typically 20 to 30% too narrow, by our tests."], "structure": {"cell": {"a": 11.836, "b": 5.41, "c": 7.361, "beta": 120.63}, "sites": [["Sc", "4i", 0.0246, 0, 0.3163], ["Sc", "4i", 0.3079, 0, 0.8802], ["O", "4i", 0.1269, 0, 0.6318], ["Se", "4i", 0.1805, 0, 0.1093], ["Se", "4i", 0.4601, 0, 0.7164]], "relaxed_in": "r²SCAN", "starting_structure": "a calculated one from the Alexandria database"}, "values": {"net_doping_per_cm3": [1e+18, 1e+19, 1e+20, 1e+21], "seebeck_coefficient_microvolt_per_K": {"300 K": [-552, -355, -167, -46], "600 K": [-638, -440, -246, -82], "900 K": [-684, -488, -292, -112]}, "seebeck_coefficient_with_scattering_by_density_of_states_microvolt_per_K": {"300 K": [-511, -315, -130, -41], "600 K": [-593, -395, -203, -66], "900 K": [-640, -446, -252, -87]}, "seebeck_coefficient_by_axis_microvolt_per_K": {"best conducting": {"300 K": [-541, -343, -157, -55], "600 K": [-663, -465, -269, -97], "900 K": [-710, -513, -316, -130]}, "second": {"300 K": [-577, -379, -186, -39], "600 K": [-624, -426, -233, -67], "900 K": [-664, -469, -273, -86]}, "third": {"300 K": [-527, -330, -141, 1], "600 K": [-593, -394, -198, -23], "900 K": [-622, -431, -234, -58]}}, "conductivity_over_relaxation_time_1e18_per_ohm_m_s": {"300 K": [0.022, 0.22, 2.2, 21], "600 K": [0.022, 0.22, 2.2, 21], "900 K": [0.022, 0.21, 2.1, 20]}, "conductivity_over_relaxation_time_by_axis_1e18_per_ohm_m_s": {"best conducting": {"300 K": [0.03, 0.3, 2.9, 37], "600 K": [0.03, 0.3, 3.2, 37], "900 K": [0.033, 0.33, 3.4, 37]}, "second": {"300 K": [0.024, 0.25, 2.8, 23], "600 K": [0.027, 0.27, 2.7, 22], "900 K": [0.025, 0.25, 2.4, 20]}, "third": {"300 K": [0.011, 0.11, 0.97, 3.6], "600 K": [0.0082, 0.081, 0.76, 3.4], "900 K": [0.0063, 0.062, 0.59, 3.2]}}, "undoped_seebeck_coefficient_microvolt_per_K": {"900 K": 88}, "undoped_seebeck_coefficient_with_scattering_by_density_of_states_microvolt_per_K": {"900 K": 250}, "undoped_seebeck_coefficient_by_axis_microvolt_per_K": {"best conducting": {"900 K": 206}, "second": {"900 K": -359}, "third": {"900 K": 563}}, "undoped_conductivity_over_relaxation_time_1e18_per_ohm_m_s": {"900 K": 0.0016}, "undoped_conductivity_over_relaxation_time_by_axis_1e18_per_ohm_m_s": {"best conducting": {"900 K": 0.0022}, "second": {"900 K": 0.0017}, "third": {"900 K": 0.001}}, "undoped_carriers_of_each_sign_per_cm3": {"900 K": 3.4e+16}, "fermi_level_above_the_conduction_band_bottom_eV": {"300 K": [-0.1, -0.04, 0.04, 0.22], "600 K": [-0.26, -0.14, 0.0, 0.22], "900 K": [-0.43, -0.25, -0.06, 0.21]}, "conductivity_mass_in_electron_masses": {"300 K": [1.3, 1.3, 1.3, 1.3], "600 K": [1.3, 1.3, 1.3, 1.4], "900 K": [1.3, 1.3, 1.3, 1.4]}, "seebeck_mass_in_electron_masses": {"300 K": [1.6, 1.6, 1.5, 1.5], "600 K": [1.5, 1.5, 1.5, 1.4], "900 K": [1.5, 1.5, 1.5, 1.4]}, "highest_power_factor_over_relaxation_time_1e10_W_per_m_K2_s": {"300 K": 6.4, "600 K": 17, "900 K": 28}, "doping_at_that_power_factor_per_cm3": {"300 K": 2e+20, "600 K": 4e+20, "900 K": 5e+20}, "seebeck_coefficient_at_that_power_factor_microvolt_per_K": {"300 K": -129, "600 K": -141, "900 K": -156}, "gap_of_these_bands_eV": 1.34}, "ground_state": {"method": "r²SCAN", "program": "dft", "energy_above_hull_meV_per_atom": 44, "magnetic_order": "none"}, "notes_on_the_results": {"notes": ["The bands have a gap of 1.34 eV, against a gap of 1.41 eV without spin–orbit coupling.", "Within 0.3 eV of their bottom, the conduction bands have minima at the zone-boundary point k = (1, 0, 0) (one valley). Here k is in the reciprocal axes of the conventional cell. Valleys with a barrier of under 15 meV between them count as one.", "The undoped values hang on the gap, and the coefficient above all on the assumption that electrons and holes have the same relaxation time. At 900 K they hold only for a perfect crystal, since a real one's defects can outnumber so few carriers. At 300 and 600 K the gap is too wide for the sums to give them."]}, "run_times": {"this_property": ["r²SCAN+SOC single point with band energies, 3 runs (10 atoms, 45 k-points): from 16 s (bands at 31 k-points) to 56 s (bands at 176 k-points) on 16 vCPUs (Intel Xeon), summing to 96 s.", "BoltzTraP2, band interpolation and Boltzmann transport (10 atoms, 8 bands, 224 irreducible k-points): 5 s on 4 vCPUs (Intel Xeon).", "BoltzTraP2, band interpolation and search for valleys (10 atoms, 8 bands, 224 irreducible k-points): 3 s on 4 vCPUs (Intel Xeon).", "Together these used 26 vCPU-minutes."]}}